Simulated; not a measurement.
{"formula": "CaNi9Zn2", "space_group": "P4/mbm", "property": "orbital make-up of the electronic states", "method": {"name": "r²SCAN, with Löwdin's projections of the states", "program": "our DFT code", "known_error": "In our tests on 61 crystals, our DFT code and VASP agreed within 0.05 eV on a centre and 1 point on a share nine times in ten, but another choice of orbitals often changes a share by 10 to 60% of itself, and typically moves a centre by 0.1 eV, or by 0.3 for an early metal's d and 0.7 for a metal's p."}, "notes": ["Our DFT code projects the states on free atoms' orbitals, made orthogonal by Löwdin's method, and our own script averages over energy, so counts and shares are approximate.", "A shell's centre is the mean energy of the middle 80% of its filled states, over all its element's atoms, and its marks are the means around their 10% and 90% points. Its count includes its share of the bonds, so a formally empty shell has one too.", "In our tests against measurement (in arXiv:1505.05245 and arXiv:2007.11150), r²SCAN put the d states of Zn and Cd 1.6 to 3.2 eV too high.", "Energies are from the Fermi level, and states are counted down to −12 eV, or −17 for Zn 3d. A shell may have gaps between its marks, so its centre is a mean and needn't be a level. Weight in a distant band can pull a mark far out, and the centre too.", "Densities of states are of both spins, and are converged to about 5%, except beside narrow peaks and in dips. Those at the Fermi level are averaged over about 0.1 eV, so beside a steep edge they take in its tail.", "The rest of the states lies in shells that aren't named, such as most elements' outer s, or in no orbital, as between the atoms. Most metals' empty p shells aren't projected on, so their neighbours' counts and shares take in part of that weight.", "The empty d shell of Ca is projected on for the shares, and not for the counts.", "The d shell of Ca is wide enough to take in part of the neighbours' states, so its weight at the Fermi level can be too high.", "The remaining notes are on the crystal's structure and ground state.", "r²SCAN can give a metal moments that are too large, or that the real one lacks, and can choose the wrong order."], "structure": {"cell": {"a": 8.009, "c": 4.679}, "sites": [["Ca", "2a", 0, 0, 0], ["Ni", "2c", 0, 0.5, 0.5], ["Ni", "8j", 0.0658, 0.2117, 0.5], ["Ni", "8k", 0.1779, 0.6779, 0.2417], ["Zn", "4g", 0.3819, 0.8819, 0]], "relaxed_in": "r²SCAN", "starting_structure": "a calculated one from the Alexandria database"}, "values": {"filled_shells": {"Ni 3d": {"electrons_per_atom": 8.9, "centre_eV": -2.23, "lower_mark_eV": -4.0, "upper_mark_eV": -0.8}, "Zn 3d": {"electrons_per_atom": 10.0, "centre_eV": -7.33, "lower_mark_eV": -7.6, "upper_mark_eV": -6.9}}, "states_at_the_fermi_level_per_eV_per_atom": 0.6, "mean_states_per_eV_per_atom_in_ranges_from_the_fermi_level": {"−1.5 to 0 eV": 1.49, "−0.3 to 0 eV": 0.56, "0 to 0.3 eV": 0.93, "0 to 1.5 eV": 0.58}, "shares_at_the_fermi_level_percent": {"Ni 3d": 80, "Ca 3d": 3, "the rest": 17}, "states_at_the_fermi_level_per_eV_per_atom_of_its_element": {"Ca 3d": 0.18, "Ni 3d": 0.63, "Zn 3d": 0.009}}, "ground_state": {"method": "r²SCAN", "program": "our DFT code", "energy_above_hull_meV_per_atom": 6, "magnetic_order": "ferromagnetic"}, "notes_on_the_results": {"notes": ["Within 1.5 eV of the Fermi level the density of states, per eV and atom and averaged over about 0.1 eV, is highest (2.77) at −1.05 eV. Within 1.5 eV of the Fermi level it is lowest (0.38) at +1.15 eV."]}, "run_times": {"this_property": ["Our DFT code, r²SCAN single point with density of states, 2 runs (24 atoms, 200 k-points, 896-point k-mesh for the density of states, spin-polarised): 2.0 to 3.2 min each on 16 vCPUs.", "Of these, the runs added for the analysis of the shells (methods run: r²SCAN) used 33 vCPU-minutes.", "Of these, the runs added for the analysis of the Fermi level (methods run: r²SCAN) used 52 vCPU-minutes.", "A calculation may also rest on runs that weren't added for it."]}}